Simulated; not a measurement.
{"formula": "BeGeAs2", "space_group": "I-42d", "property": "piezoelectric response", "method": {"name": "r²SCAN, from the Berry phases and stresses of strained cells, the Born charges and the vibrations at Γ, at 0 K", "program": "dft", "known_error": "In our tests of r²SCAN on three crystals like wurtzite, d₃₃ was 2 to 20% from the measured one, and a soft crystal's coefficients, or those whose electrons' and atoms' parts largely cancel, can be much further off."}, "notes": ["The coefficients are the independent ones of one domain, in Voigt's notation, with x along a and y in the plane of a and b. e is for a held strain, and d for a free crystal."], "caution": "Some of these results are doubtful; see the notes after them.", "structure": {"cell": {"a": 5.399, "c": 10.85}, "sites": [["Be", "4a", 0, 0, 0], ["Ge", "4b", 0, 0, 0.5], ["As", "8d", 0.2217, 0.25, 0.125]], "relaxed_in": "r²SCAN", "starting_structure": "a calculated one from the Materials Project"}, "values": {"largest_longitudinal_e_C_per_m2": 0.17, "largest_longitudinal_d_pC_per_N": 1.2, "largest_shear_d_pC_per_N": 2.1, "size_of_hydrostatic_d_pC_per_N": 0.0, "largest_longitudinal_g_mV_m_per_N": 10.9, "largest_thickness_coupling_k2_percent": 0.2, "largest_shear_thickness_coupling_k2_percent": 0.3, "largest_clamped_film_e31f_C_per_m2": 0.15, "largest_harvesting_figure_GPa": 0.2, "e_C_per_m2": {"e14": -0.14, "e36": -0.15}, "d_pC_per_N": {"d14": -2.0, "d36": -2.1}, "elastic_constants_GPa": {"C11": 134, "C12": 49.3, "C13": 47.3, "C33": 137, "C44": 70.7, "C66": 71.6}}, "ground_state": {"method": "r²SCAN", "program": "dft", "energy_above_hull_meV_per_atom": 0, "magnetic_order": "none"}, "notes_on_the_results": {"notes": ["The longitudinal e is largest in size along (x, y, z) = (0.58, 0.58, 0.58), at −0.17 C/m². Of that, −0.54 comes from the electrons with the atoms held, and +0.37 from the atoms' shifts.", "A plate's most nearly longitudinal thickness vibration has a coupling k² of up to 0.2%, with the plate's normal along (x, y, z) = (0.58, 0.58, 0.58). Along it, the static permittivity with the cell held is 12.2, and the stiffness against stretching is 172 GPa. A shear thickness vibration's k² is up to 0.3%, with the normal along (x, y, z) = (0.71, 0.00, 0.71).", "In a film that its substrate holds in the plane, the transverse coefficient e₃₁,f, which is the charge on its faces for a stretch in the plane, is up to 0.15 C/m² in size, with the film's normal along c. The harvesting figure e₃₁,f²/ε is up to 0.2 GPa, with the normal along c, where the film's relative permittivity is 12.4.", "In size, the largest longitudinal d is 1.2 pC/N, along (x, y, z) = (0.58, 0.58, 0.58). The largest voltage coefficient g of a plate with electrodes on its faces, which is d over the free crystal's permittivity, both along its normal, is 10.9 mV m/N, along (x, y, z) = (0.58, 0.58, 0.57). The largest shear coefficient of any cut is 2.1 pC/N in size, with the field along c, and the shear in the plane normal to the field. The crystal isn't polar, so an equal pressure on all sides gives no polarisation.", "The electrons' and the atoms' parts largely cancel, so e and the figures that follow from it are rough.", "The remaining notes are on the crystal's structure and ground state.", "At its size, the gap in r²SCAN is typically 20 to 40% too narrow, by our tests, and can be under half the real one."]}, "run_times": {"this_property": ["r²SCAN DFPT Γ-point phonons, permittivity and Born charges with their ground state (8 atoms, 147 k-points, 1,560-point k-mesh for the field's response in a reduced basis): 14 min on 16 vCPUs (AMD EPYC).", "r²SCAN single point with Berry-phase polarisation, 5 runs (8 atoms, 6×6×6 k-mesh): 19 to 61 s each on 4 vCPUs, summing to 3.1 min.", "Together these used 3.9 vCPU-hours."]}}